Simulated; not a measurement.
{"formula": "Na4Ac3SbS8", "space_group": "R-3m", "property": "spin–orbit splittings at the band edges", "method": {"name": "r²SCAN with spin–orbit coupling", "program": "dft", "known_error": "In our tests on 11 semiconductors with no atom heavier than tellurium, r²SCAN's split-off energies were typically 5% under the measured ones (in Carrier and Wei, arXiv:cond-mat/0403409), while its gaps are usually too narrow, and its spin splittings have had only one test against measurement (Sakano et al., arXiv:1205.3005)."}, "notes": ["The bands, and so the gap, were made self-consistent with spin–orbit coupling, with no atom moved.", "The crystal has an inversion, which with time reversal keeps every level twofold, so no band's spins are split.", "Coordinates of k are in the reciprocal axes of the conventional cell.", "The remaining notes are on the crystal's structure and ground state.", "The gap in r²SCAN+rVV10 is typically 20 to 30% too narrow, by our tests."], "values": {"r²SCAN_gap_without_the_coupling_eV": 2.24, "r²SCAN_gap_with_the_coupling_eV": 2.2, "valence_top_at": "zone-boundary point k = (0, 0.5, 1)", "conduction_bottom_at": "zone-boundary point k = (0, 0, 1.5)", "valence_spin_splitting_meV": 0, "valence_spin_splitting_coefficient_α_eV_Å": 0, "conduction_spin_splitting_meV": 0, "conduction_spin_splitting_coefficient_α_eV_Å": 0}, "structure": {"cell": {"a": 8.502, "c": 19.809}, "sites": [["Na", "3a", 0, 0, 0], ["Na", "9e", 0.5, 0, 0], ["Ac", "9d", 0.5, 0, 0.5], ["Sb", "3b", 0, 0, 0.5], ["S", "6c", 0, 0, 0.2496], ["S", "18h", 0.1584, 0.8416, 0.5802]], "relaxed_in": "r²SCAN+rVV10", "starting_structure": "a calculated one from the Alexandria database"}, "ground_state": {"method": "r²SCAN+rVV10", "program": "dft", "energy_above_hull_meV_per_atom": 40, "magnetic_order": "none"}, "notes_on_the_results": {"notes": ["Without the coupling, neither edge is a threefold level that lies clear of the other bands, so no split-off energy is given."]}, "run_times": {"this_property": ["r²SCAN single point, 2 runs (16 atoms): 21 s (3×3×3 k-mesh) and 38 s (98 k-points) on 4 vCPUs (Intel Xeon).", "r²SCAN single point with band energies, 2 runs (16 atoms, 3×3×3 k-mesh): 17 s (bands at 40 k-points) and 19 s (bands at 36 k-points) on 16 vCPUs (Intel Xeon).", "r²SCAN single point with band energies (16 atoms, 3×3×3 k-mesh, bands at 30 k-points): 57 s on 4 vCPUs (Intel Xeon).", "r²SCAN+SOC single point with band energies (16 atoms, 3×3×3 k-mesh, with a search for the band edges over many further k-points): 7.3 min on 16 vCPUs (Intel Xeon).", "Together these used 2.2 vCPU-hours."]}}